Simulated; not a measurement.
{"film": "amorphous In–Ga–Zn oxide (In:Ga:Zn = 4:2:3)", "defect": "a proton", "series": "Protons in whole cells of amorphous In–Ga–Zn oxides, from film to film", "method": "Plane-wave PAW DFT in our DFT code, at the one k-point (¼, ¼, ¼) and at the film's own fixed lattice. r²SCAN found the structures, with the middle of a smooth cutoff at 330 eV in the searches and then at 540 eV. HSE06, DD-PBE0 and HISS are single points at those structures, at 510 eV. DD-PBE0 has 1/ε∞ = 0.267 of exact exchange, by the film's calculated ε∞, and HISS is a double range-separated hybrid. An even number of electrons was relaxed without spin, and then tested for a lower magnetic state in r²SCAN, but not in the hybrids. \"HSE06, relaxed\" has each structure converged again in HSE06. The search alone was at the k-point (½, ½, ½). A site is named by the metals about its O in the perfect film. The proton was relaxed from three starts on every O, and from more on the lower ones, with no anneal of the film. The hydride was relaxed in holes throughout the cell, and again about the lowest. A minimum or a hop wasn't kept if its atoms that move over 0.5 Å are 20 or more, and form a chain across the cell, and so join their own images. A glass can relax for good when it's disturbed. So at low or limiting minima the defect was undone and the film relaxed, and any gain of over 0.05 eV was added back there, and at each minimum that is nearer to that film than to the first. That test can miss a gain, so a low site may still owe some of its depth to one. It can also find a gain that a form hadn't taken, which puts that form too high. At −1, H was also searched throughout the cell as a hydroxyl beside two electrons that metals trap, mostly by drawing two metals together as the O between them made way. That search was at (¼, ¼, ¼), and passed over any form whose undoing left the glass itself lower. Each such form has its own correction for images. It had no hops, so how fast it arises is unknown. Hops between those minima were then tried in rounds, the likeliest to carry the flow first, by nudged elastic bands or from guessed saddles, and each saddle was converged and relaxed down both sides. It gets the lesser of their gains, and lies no lower than either. A converged elastic band also joins its own ends, at its top, and a low one that failed to was run longer, with twice the images. A band can step over a narrow saddle or a gain, or pass through a minimum or a hop that spans the cell, and so may join its ends too low. The search paired only minima whose O lie within 3.5 Å in the perfect film, and tried at most two hops between two O. But the film can shift two O together, so a last stage also allowed pairs whose O lie further apart, and any hop that was guessed to be low. It tried those that were likely to lower the way across, in up to six rounds. The long-range barrier is the top of the lowest way that was found from a site to its own periodic image, over the cell's lowest site, without the zero-point energy. The diffusivity D is that of one defect in equilibrium on the whole periodic network, as the mean of three axes. The search aims at the lowest way in any direction, so D is often that of one channel, which repeats from cell to cell. Rates are from harmonic transition-state theory with quantum modes and no thermal expansion, times Skodje and Truhlar's tunnelling factor for a parabolic barrier. A prefactor is one saddle's rate divided by exp(−barrier/kT), so it includes the zero-point energy, which the barrier leaves out. Every method's rate has r²SCAN's prefactor, in which any other mode within 15 cm⁻¹ of zero counts as 15. The modes are the whole cell's, at the search's settings. A site's share of the time includes its vibrations' free energy, and a rate from the lowest site counts only for that site's share. Only the sites and saddles that matter most were converged at 540 eV, and have their own hybrids and modes. The rest keep the search's energies, moved as those moved on average, though a hybrid can reorder them by a few tenths of an eV. A linear fit of ours, of the hybrids' energies to interatomic distances, then picked any further minima of charge +1 that a hybrid might put under the lowest, and up to three of those were converged too. One was passed over if it lay in another relaxed film, or if its own or a neighbour's undoing showed a gain in r²SCAN, or by that fit one of over half its depth in a hybrid. No value is the fit's. It also picked saddles to converge, where their assumed heights made a hybrid's way across seem too low or too high. A step's free energy is never taken as lower than that of either end. Where unconverged minima more than halved D in that way, the weightiest were converged too. A missed hop would make D too low, and a missed deeper site too high. A real film also has rarer and deeper sites than one cell, and other defects that trap, so fewer defects should move more slowly there. A formation energy has the Fermi level at the same method's conduction edge, with the atoms at rest, counts O from ½O₂ and H from ½H₂, and has Kumagai and Oba's correction for a charge's images, as the mean over the cell's converged structures at that charge. The level is the Fermi level at which the lowest forms that were found at the two charges tie, wherever they lie in the cell. It's counted from that edge, so one in the gap is negative. D at the edge is for the Fermi level at the conduction edge, if the proton freely becomes the cell's lowest hydride or, where that was searched, its lowest hydroxyl beside two trapped electrons, which are assumed not to move. It counts H's own three modes in each. A hydride can in fact hop, which may raise it by several decades where the (+1/−1) level is in the gap, while a lower form at −1 would lower it. In, Ga and Zn count as bonded to O within 2.65, 2.35 and 2.5 Å, and to H within 2.45, 2.2 and 2.25. A bond to O is broken or made if it passes that by 0.15 Å on both sides.", "film's_making": "The film is modelled by 6 cubic, periodic and stoichiometric cells of 168 atoms, with no surface and no hydrogen of their own. A learned potential cooled each from a melt, at 10 K/ps from 1,900 to 700 K, at no pressure. 2 more of this film's cells were dropped for beginning to crystallise. r²SCAN relaxed the cells to zero pressure, though a cube keeps a shear stress of about 1 GPa, and aged them: it put a vacancy (neutral, and +2) or a proton at each O, or a hydride beside each metal atom, relaxed, undid that and relaxed again, and kept any form that was over 0.04 eV lower with no O–O or metal–metal bond. A wider search can still find lower ones. A sputtered or ALD film isn't made so, and its structure may differ.", "known_errors": "In six cells of different compositions, r²SCAN's search went on with more starts at every O and about 70% more hops, but within its limits on which minima it pairs. That moved the barrier by at most 0.04 eV (3%), and D at 300 °C by at most 0.4 of a decade. An anneal by a learned potential, of 32 ps at up to 900 K, then led to a deeper site in two, by 0.12 and 0.18 eV (9 and 15% of the barrier, and about a decade in D), or in all six, by up to 0.5, if changes that span the cell count. In 14 cells the lowest site and the two weightiest saddles were converged again in a cell eight times as large, in r²SCAN at the lower cutoff and with no new search. The heights of 27 saddles moved by 0.12 eV (root mean square; 9% of the mean barrier), and by up to 0.3, while 1 didn't converge. None of those cells was of lowered density. Some of a site's depth in a hybrid may be a gain of the film's that r²SCAN lacks. The remaining tests were of single hops in such films. At the full cutoff and with opposite finite differences, 12 hops' r²SCAN prefactors moved by 0.08 of a decade (root mean square; 20%), but the harmonic approximation itself wasn't tested. At the same structures, 31 r²SCAN barriers differed in VASP by 0.05 eV (root mean square; 6%). Against the RPA at the same structures, 36 barriers of defects with H were on average 12% lower in r²SCAN, and 7 to 8% in HSE06 and DD-PBE0, while HISS's scattered by 12%. For 24 of bare vacancies, the root mean square difference was 5% in HSE06 and DD-PBE0, 10% in r²SCAN and 14% in HISS.", "lab_check": "For H⁺ in crystalline In₂O₃, HSE06's diffusivity at 450 °C was 6 times the measured one, within our bar of 30 times, but its activation energy was 44% (0.21 eV) too high, which misses our bar of 25%. In amorphous InGaZnO₄, HSE06's diffusivity (a geometric mean of eight cells) was off from four measured ones by a factor of 12 (from the logarithms' root mean square), within the bar of 30, being about 12 times too low at 100 °C and 19 times too high at 400. Its activation energy was 54% (0.44 eV) over the slope through those four, which misses the bar of 25%, and the other methods' were 46 to 68% over. The search was widened after the first comparison, in which HSE06 had a factor of 14 and 61%. The four are from one study, by way of a later paper's figure, of films rich in H whose ratio we took to be 1:1:1, and don't lie on one line: deuterium's slope up to 200 °C is 0.89 eV, and H's from 300 °C is 1.29. In crystalline ZnO, where we set no bar as measured slopes disagree, HSE06's diffusivity at 300 °C was about 85 times two measured ones, which traps may lower. Models of films' anneals and transistors' drift that were built on like calculations have missed their tests against measurements.", "cell": {"name": "cell 4", "atoms": "In32 Ga16 Zn24 O96", "side_Å": 12.96, "film's_density_g/cm³": 6.04, "defects_per_cm³": "5e+20"}, "search": "432 relaxations and 367 tried hops (7 of them in the last stage) gave 296 minima and 294 saddles that were kept. Of those, 3 sites and 13 tops were converged at 540 eV and kept, which in r²SCAN at 300 °C have 100% of the defect's time and 47% of the resistance. The main ones are given.", "lowest_sites": [{"site": "O 124 (InGa)", "hydrogen": [{"nearest_O_Å": 1.012, "next_O_Å": 1.63, "between_those_O_Å": 2.63, "nearest_O's_metals": "Ga at 1.88 Å (5 O), In at 2.12 Å (5 O)", "Bader_charge_e": 0.62}], "film's_change": {"furthest_move": "Zn by 0.44 Å", "bonds_broken": "1 Zn–O"}, "over_the_lowest_eV": {"r²SCAN": 0.0, "HSE06": 0.02, "DD-PBE0": 0.03, "HISS": 0.07, "HSE06, relaxed": 0.03}, "share_of_the_defect's_time_in_r²SCAN": {"100 °C": "59%", "400 °C": "45%"}}, {"site": "O 87 (In2Zn)", "hydrogen": [{"nearest_O_Å": 1.035, "next_O_Å": 1.5, "between_those_O_Å": 2.52, "nearest_O's_metals": "Zn at 1.94 Å (3 O), In at 2.09 Å (6 O)", "Bader_charge_e": 0.63}], "film's_change": {"furthest_move": "Zn by 0.63 Å", "move_over_0.5_Å": "1 Zn and 1 O", "bonds_broken": "1 In–O and 1 Zn–O"}, "over_the_lowest_eV": {"r²SCAN": 0.01, "HSE06": 0.0, "DD-PBE0": 0.0, "HISS": 0.0, "HSE06, relaxed": 0.0}, "share_of_the_defect's_time_in_r²SCAN": {"100 °C": "39%", "400 °C": "35%"}}], "lowest_way_across_in_r²SCAN": {"steps": 25, "sites": "O 115 (In4), O 128 (InGaZn2), O 80 (In3Zn), O 75 (In2Zn), O 86 (In2Zn2), O 119 (In3Zn), O 157 (InGaZn), O 89 (In2Ga2), O 124 (InGa), O 87 (In2Zn), O 115 (In4)"}, "limiting_steps": [{"step": "the proton moves to another O", "top": "a saddle", "sites": ["In2Ga2", "In2Ga2"], "H_moves_Å": 1.59, "film's_change": {"furthest_move": "O by 1.18 Å", "move_over_0.5_Å": "2 O and 1 Ga", "bonds_broken": "2 In–O", "bonds_made": "1 In–O and 1 Ga–O"}, "hydrogen": [{"nearest_O_Å": 1.178, "next_O_Å": 1.28, "between_those_O_Å": 2.4, "nearest_O's_metals": "Ga at 1.93 Å (5 O), In at 2.17 Å (6 O), Ga at 2.22 Å (5 O)", "Bader_charge_e": 0.61}], "atoms_within_3.5_Å_of_the_moving_H_xyz": "H 0.00 0.00 0.00; O 0.81 0.23 0.82; O -1.16 0.09 -0.54; Ga -0.70 1.27 1.43; O 0.80 -1.85 -1.17; Ga -0.72 1.65 -1.48; Ga 1.56 -1.84 0.61; O 0.90 1.16 -2.07; O -0.69 2.61 0.11; In -1.38 -2.11 -1.17; O 0.34 -2.48 1.72; In 2.72 1.24 0.53; O -2.28 0.53 2.05; O -2.40 -2.10 0.61; In 0.72 -0.56 -3.12; In -3.36 -0.21 0.33; O 3.23 -0.89 0.71; O 0.09 1.85 2.96", "imaginary_wavenumber_cm⁻¹": 945, "over_the_lowest_site_eV": {"r²SCAN": 1.73, "HSE06": 1.78, "DD-PBE0": 1.8, "HISS": 1.9, "HSE06, relaxed": 1.79}, "prefactor_from_r²SCAN's_lowest_site_THz": {"100 °C": 5600.0, "200 °C": 2500.0, "300 °C": 1600.0, "400 °C": 1200.0}, "share_of_the_network's_resistance_in_r²SCAN": {"100 °C": "19%", "400 °C": "10%"}, "sets_the_barrier_in": ["HISS"]}, {"step": "the proton moves to another O", "top": "a saddle", "sites": ["In2Zn", "In2Ga2"], "H_moves_Å": 2.9, "film's_change": {"furthest_move": "Zn by 0.79 Å", "move_over_0.5_Å": "1 Zn, 1 Ga and 2 O", "bonds_broken": "2 In–O", "bonds_made": "1 In–O, 1 Ga–O and 1 Zn–O"}, "hydrogen": [{"nearest_O_Å": 1.22, "next_O_Å": 1.23, "between_those_O_Å": 2.37, "nearest_O's_metals": "Ga at 1.94 Å (5 O), Ga at 2.00 Å (5 O), In at 2.28 Å (6 O)", "Bader_charge_e": 0.59}], "atoms_within_3.5_Å_of_the_moving_H_xyz": "H 0.00 0.00 0.00; O 0.07 1.15 -0.41; O -0.63 -0.99 0.34; In -2.08 0.69 0.21; In -0.06 -1.78 -1.44; Ga 0.69 1.87 1.28; O -1.00 1.26 2.02; O 2.04 -1.22 -1.22; O 2.35 0.79 1.23; O 1.63 -1.99 1.62; Ga 2.80 -1.11 0.57; Zn -0.39 -2.82 1.30; Ga 0.94 2.61 -1.46; O -2.47 1.17 -1.77; O 0.07 -0.71 -3.28; O 2.41 1.64 -1.86; O -2.09 -1.85 -2.09", "imaginary_wavenumber_cm⁻¹": 1052, "over_the_lowest_site_eV": {"r²SCAN": 1.66, "HSE06": 1.74, "DD-PBE0": 1.77, "HISS": 2.0, "HSE06, relaxed": 1.74}, "prefactor_from_r²SCAN's_lowest_site_THz": {"100 °C": 1200.0, "200 °C": 440.0, "300 °C": 260.0, "400 °C": 180.0}, "share_of_the_network's_resistance_in_r²SCAN": {"100 °C": "18%", "400 °C": "3%"}, "sets_the_barrier_in": ["HSE06", "HSE06, relaxed"]}, {"step": "the proton turns on its O", "top": "a saddle", "sites": ["In2Ga2"], "H_moves_Å": 2.5, "film's_change": {"furthest_move": "O by 1.08 Å", "move_over_0.5_Å": "4 O, 1 In and 2 Ga", "bonds_broken": "4 In–O and 1 Ga–O", "bonds_made": "2 In–O"}, "hydrogen": [{"nearest_O_Å": 0.972, "next_O_Å": 2.22, "between_those_O_Å": 2.71, "nearest_O's_metals": "Ga at 2.03 Å (5 O), In at 2.17 Å (6 O), In at 2.47 Å (6 O)", "Bader_charge_e": 0.58}], "atoms_within_3.5_Å_of_the_moving_H_xyz": "H 0.00 0.00 0.00; O 0.38 0.65 0.61; O -1.85 0.80 -0.92; Ga 1.16 -1.94 0.03; Ga -1.39 1.63 0.77; O -0.13 -2.09 1.19; O 0.29 -1.72 -1.67; In 2.21 1.37 -0.32; O 0.60 1.22 -2.26; O 2.68 -0.78 0.02; Ga -0.95 2.15 -1.94; In 0.89 0.54 3.02; In -1.87 -1.99 -1.74; O -0.64 2.14 2.40; O -0.97 3.15 -0.35; O -2.83 -1.78 0.02; O -2.95 0.83 1.56", "imaginary_wavenumber_cm⁻¹": 84, "over_the_lowest_site_eV": {"r²SCAN": 1.55, "HSE06": 1.64, "DD-PBE0": 1.66, "HISS": 1.86, "HSE06, relaxed": 1.65}, "prefactor_from_r²SCAN's_lowest_site_THz": {"100 °C": 130.0, "200 °C": 130.0, "300 °C": 140.0, "400 °C": 150.0}, "share_of_the_network's_resistance_in_r²SCAN": {"100 °C": "10%", "400 °C": "4%"}}, {"step": "the proton moves to another O, with its O–H bond whole at the top", "top": "a saddle", "sites": ["In2Zn", "In4"], "H_moves_Å": 3.44, "film's_change": {"furthest_move": "In by 0.91 Å", "move_over_0.5_Å": "1 In and 2 O", "bonds_broken": "2 In–O and 1 Zn–O", "bonds_made": "3 In–O"}, "hydrogen": [{"nearest_O_Å": 0.97, "next_O_Å": 2.38, "between_those_O_Å": 2.82, "nearest_O's_metals": "In at 2.33 Å (6 O), In at 2.34 Å (6 O), In at 2.46 Å (6 O), In at 2.57 Å (6 O)", "Bader_charge_e": 0.55}], "atoms_within_3.5_Å_of_the_moving_H_xyz": "H 0.00 0.00 0.00; O -0.61 -0.05 -0.76; In 1.44 1.46 -1.16; O 2.17 -0.57 -0.78; In -1.10 -2.21 -0.03; O 0.36 0.99 2.58; O -0.14 2.78 -0.34; O -0.86 -1.71 2.12; In -1.91 1.87 -1.01; O -2.53 1.00 1.08; Zn -1.43 0.14 2.55; Zn 0.07 2.71 1.61; O 2.45 1.99 0.64; O 0.74 -3.15 0.43; In -0.77 -0.54 -3.16; In 2.59 0.58 2.12; Zn 1.01 -2.39 2.25; Zn 2.55 -2.35 -0.08", "imaginary_wavenumber_cm⁻¹": 304, "over_the_lowest_site_eV": {"r²SCAN": 1.63, "HSE06": 1.75, "DD-PBE0": 1.77, "HISS": 1.93, "HSE06, relaxed": 1.75}, "prefactor_from_r²SCAN's_lowest_site_THz": {"100 °C": 230.0, "200 °C": 220.0, "300 °C": 230.0, "400 °C": 230.0}, "share_of_the_network's_resistance_in_r²SCAN": {"100 °C": "5%", "400 °C": "2%"}, "sets_the_barrier_in": ["r²SCAN", "DD-PBE0"]}], "long-range_barrier_eV": {"r²SCAN": 1.63, "HSE06": 1.74, "DD-PBE0": 1.76, "HISS": 1.9, "HSE06, relaxed": 1.74}, "its_range_across_methods": {"eV": 0.27, "percent_of_their_mean": 15}, "that_barrier_plus_the_lowest_site's_formation_energy_eV": {"r²SCAN": 0.03, "HSE06": 0.23, "DD-PBE0": 0.61, "HISS": 0.61, "HSE06, relaxed": 0.26}, "level_(+1/−1)_between_the_lowest_forms,_with_H⁻_alone_at_−1,_from_the_conduction_edge_eV": {"r²SCAN": 1.17, "HSE06": 1.06, "DD-PBE0": 0.7, "HISS": 0.77, "HSE06, relaxed": 1.03}, "that_level_with_the_lower_of_H⁻_and_a_hydroxyl_beside_two_trapped_electrons_eV": {"r²SCAN": 1.03, "HSE06": 0.85, "DD-PBE0": 0.49, "HISS": 0.61, "HSE06, relaxed": 0.75}, "methods_agree_on_that_one's_sign": true, "diffusivity": {"100 °C": {"log10_of_D_in_cm²/s": {"r²SCAN": -21.5, "HSE06": -22.5, "DD-PBE0": -22.7, "HISS": -24.5, "HSE06, relaxed": -22.5}, "range_in_decades": 3.0, "log10_of_D_at_the_edge": "the same", "proton's_over_deuteron's_in_r²SCAN": 1.8}, "200 °C": {"log10_of_D_in_cm²/s": {"r²SCAN": -17.0, "HSE06": -17.8, "DD-PBE0": -18.0, "HISS": -19.5, "HSE06, relaxed": -17.8}, "range_in_decades": 2.5, "log10_of_D_at_the_edge": "the same", "proton's_over_deuteron's_in_r²SCAN": 1.5}, "300 °C": {"log10_of_D_in_cm²/s": {"r²SCAN": -14.1, "HSE06": -14.8, "DD-PBE0": -14.9, "HISS": -16.2, "HSE06, relaxed": -14.8}, "range_in_decades": 2.1, "log10_of_D_at_the_edge": "the same", "proton's_over_deuteron's_in_r²SCAN": 1.4}, "400 °C": {"log10_of_D_in_cm²/s": {"r²SCAN": -12.1, "HSE06": -12.6, "DD-PBE0": -12.8, "HISS": -13.9, "HSE06, relaxed": -12.6}, "range_in_decades": 1.8, "log10_of_D_at_the_edge": "the same", "proton's_over_deuteron's_in_r²SCAN": 1.3}}, "Arrhenius_fit_of_D": {"activation_energy_eV": {"r²SCAN": 1.56, "HSE06": 1.64, "DD-PBE0": 1.66, "HISS": 1.77, "HSE06, relaxed": 1.64}, "log10_of_D0_in_cm²/s": {"r²SCAN": -0.4, "HSE06": -0.4, "DD-PBE0": -0.3, "HISS": -0.6, "HSE06, relaxed": -0.4}}, "notes": ["The defect was undone at 57 minima of charge +1, and the film gained under 0.05 eV at each."], "run_times": ["rough r²SCAN relaxations of a search, in our DFT code, 6 runs (168 atoms): 35 to 196 s each on 8 vCPUs (AMD EPYC, Intel Xeon).", "rough r²SCAN searches for saddles, from guesses or nudged elastic bands, with their descents, in our DFT code, 120 runs (169 atoms): 31 to 138 s each on one H200.", "rough r²SCAN relaxations of a search, in our DFT code, 57 runs (168 atoms): 8 to 18 s each on one H200.", "rough r²SCAN searches for saddles, from guesses or nudged elastic bands, with their descents, in our DFT code, 7 runs (169 atoms): 88 to 292 s each on 8 vCPUs (AMD EPYC).", "r²SCAN relaxation and single point, in our DFT code, 3 runs (169 atoms): 13 to 20 s each on one H200.", "single points in HSE06, DD-PBE0, HISS, with the search for lower states, in our DFT code, 14 runs (169 atoms): 41 to 73 s each on one H200.", "HSE06 relaxation and single point, in our DFT code, 3 runs (169 atoms): 23 to 27 s each on one H200.", "the whole cell's rough r²SCAN force constants, by finite differences, in our DFT code, 14 runs (169 atoms): 122 to 172 s each on one H200.", "r²SCAN saddle search and single point, in our DFT code, 11 runs (169 atoms): 14 to 20 s each on one H200.", "HSE06 saddle search and single point, in our DFT code, 11 runs (169 atoms): 29 to 48 s each on one H200.", "the molecule H₂ in each method, in our DFT code (2 atoms): 179 s on 8 vCPUs (AMD EPYC).", "r²SCAN saddle search and single point, in our DFT code, 2 runs (169 atoms): 326 to 400 s each on 8 vCPUs (Intel Xeon).", "single points in HSE06, DD-PBE0, HISS, with the search for lower states, in our DFT code, 2 runs (169 atoms): 46 to 61 s each on one H100.", "HSE06 saddle search and single point, in our DFT code, 2 runs (169 atoms): 31 to 37 s each on one H100.", "the whole cell's rough r²SCAN force constants, by finite differences, in our DFT code, 2 runs (169 atoms): 143 to 169 s each on one H100."]}